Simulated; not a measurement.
{"formula": "GaN", "crystal": "GaN", "space_group": "P6_3mc", "property": "how much a point defect lowers the lattice thermal conductivity", "of": {"defect": "Zn between the atoms", "charge": 0, "unpaired_electrons": 0, "masses_amu": {"Zn": 65.4}, "1e20_per_cm3_as_percent_of_the_atoms": 0.11}, "series": ["Defects between the atoms in GaN, at a charge of 0, as scatterers of heat", "Zn between the atoms in GaN, at each charge, as a scatterer of heat", "Zn between the atoms in different crystals, at a charge of 0, as a scatterer of heat"], "method": {"programs": "VASP 6.6.1 for the forces, phono3py 4.13 for three-phonon scattering and the Boltzmann equation, FourPhonon 1.3 for four-phonon scattering, and our own scripts for the sum over the three lowest branches, isotope scattering (by Tamura's formula), relaxations, force constants and T-matrix", "steps": ["The defect's spin and starting structure were taken from a separate search of ours in VASP, among several structures. By that search's energies in r²SCAN, set against HSE06's band edges, this is its stable charge for Fermi levels from 3.08 to 3.21 eV above the valence-band top, in a gap of 3.21 eV.", "It was relaxed in r²SCAN in supercells of 72 and 192 sites, and from r²SCAN's structure in HSE06 and in PBEsol in 72, each at that method's own lattice constants. Since one k-point can distort a defect in the small supercell, r²SCAN relaxed it there with 3 symmetric ones, and the force that one alone then leaves was taken out of the other two methods' relaxations. Its distances and stretching constants are given for the large supercell in r²SCAN, and for the small one in the other two.", "In each of those, force constants were calculated for the guest and its first neighbours, and for any far-moved or spin-bearing atoms and their neighbours, by moves of ±0.02 Å, with symmetry used for equivalent atoms. In r²SCAN's small supercell that was done for the nearest 16 atoms, out to about the second neighbours, and every method takes the outer ones' part from there. HSE06 and PBEsol take the change from the small supercell to the large one from r²SCAN. Further out, to about 9 Å, the change in the force constants comes from the defect's strain and the pure crystal's third-order constants.", "Each phonon's rate of scattering is the T-matrix's, which holds to all orders for one defect in an endless crystal (after Mingo and others, 2010). It's averaged over the defect's orientations, multiplied by the concentration, and added to the phonon's other rates. A rate that is given for a frequency is a weighted mean over the phonons within about 12% of it, each scaled to it as the fourth power (or within about 20% and as the square, for the pure crystal's). So near a sharp resonance it can be far from the rate at that very frequency. Mass and bonds interfere, so their separate parts don't add up to the whole. A resonance here is a frequency at which one scattering channel's phase shift rises through an odd multiple of π/2, where that channel scatters as strongly as it can. It may be sharp or very broad, and is counted only if the shift goes on by at least 0.1π before it falls back. The shifts are found with the crystal's spectrum smoothed over about 0.2% of its highest frequency, so a resonance that needs a sharper feature of that spectrum, such as a flat band's edge, isn't counted. In 200 tests on coarser grids of frequencies and wavevectors, 96% gave the same result within 3%. In the others the lowest resonance moved by up to 60%, or was found on only one grid.", "The pure crystal was relaxed in each method, at 0 K and with no thermal expansion. HSE06's was relaxed in r²SCAN with the hybrid's change in the forces and stress added, as found in a supercell of 72 atoms.", "Its harmonic force constants come from moving each atom by ±0.02 Å, in r²SCAN in a supercell of 192 atoms. HSE06's and PBEsol's are those, plus the method's own difference from r²SCAN in 72 atoms. Each supercell has one k-point, away from Γ, and a cutoff of 420 eV. The dipoles' long-range part has VASP's Born charges in PBEsol, and the electronic permittivity in r²SCAN from our DFT code. It's multiplied by 1.05 in HSE06 and 0.91 in PBEsol, as fitted to their distant force constants.", "Its third- and fourth-order constants were fitted to the forces in small, randomly shaken supercells, in r²SCAN and in PBEsol. HSE06 has no fit of its own. It takes r²SCAN's, with the third order multiplied by 0.99, the ratio of the two methods' cubic forces in one shaken supercell.", "The conductivity is the lattice's alone, with three-phonon, four-phonon and natural isotope scattering, and is a mean over directions unless one is named. Relaxation times were summed over a mesh of 10,935 wavevectors, except in the three lowest branches, which our own script summed over 6,000 distinct ones that crowd towards Γ. There the three- and four-phonon rates are interpolated, with the three-phonon ones near Γ calculated on meshes two and four times as fine. For longer waves than were calculated, both are taken to fall as the square of the frequency. What the full solution of the Boltzmann equation adds to the relaxation times' result was taken from a mesh of 2,025 wavevectors, and the tunnelling between branches was added."], "known_error": "This method missed our pass mark against measurements at 300 K. For 11 impurities that give few free carriers, r²SCAN's added thermal resistivity is typically off by a factor of 1.6, either way, where the mark was 1.5. The worst three are off by 2.5 to 3, and the conductivity itself typically by 22%. Of 21 pairs of their samples that differ clearly, 15 are in the right order. A twelfth impurity gave no result. No interstitial is in that check. The change in the force constants is cut off beyond the nearest atoms, in every method alike. Against r²SCAN's own forces for a frozen sound wave, on ten dopants, that put the bonds' part of the scattering off by about 10% in the middle of the acoustic band, and by a typical factor of 1.5 (2.7 at worst) at the lowest frequencies tested, either way. Against published calculations of 12 defects, r²SCAN's added resistivity is within 40% for nine. For three shallow dopants it's about two to four times smaller than theirs, which we haven't explained."}, "results": {"r²SCAN": {"mean_conductivity_at_300_K_W_per_m_K": {"pure": 236, "1e17 per cm³": 236, "1e18 per cm³": 230, "1e19 per cm³": 190, "1e20 per cm³": 96.5, "1e21 per cm³": 35.5}, "defects_per_cm3_that_lower_it_by": {"a tenth": 4.1e+18, "half": 5.9e+19}, "with_1e20_defects_per_cm3": {"fall_at_300_K_percent": 59, "added_thermal_resistivity_at_300_K_m_K_per_kW": 6.1, "conductivity_at_300_K_with_part_of_the_scattering_W_per_m_K": {"the change of the bonds alone, as if the guest had no mass": 111}, "other_conductivities_W_per_m_K": {"across c, at 300 K": {"pure": 234, "with_defects": 98.5}, "along c, at 300 K": {"pure": 241, "with_defects": 92.5}, "at 200 K": {"pure": 388, "with_defects": 136}, "at 400 K": {"pure": 169, "with_defects": 76.9}, "at 600 K": {"pure": 106, "with_defects": 56.6}, "with boundaries that limit free paths to 20 nm, at 300 K": {"pure": 21.3, "with_defects": 14.3}, "with boundaries that limit free paths to 100 nm, at 300 K": {"pure": 61.5, "with_defects": 28.7}, "with boundaries that limit free paths to 1000 nm, at 300 K": {"pure": 147, "with_defects": 52.4}}, "below_which_half_of_the_heat_is_carried_by_relaxation_times_at_300_K": {"frequency_THz": {"pure": 3.5}, "free_path_nm": {"pure": 350}}, "mean_scattering_rates_of_phonons_at_300_K_per_ns": {"1 THz": {"by_the_defects": 0.13, "by_their_bonds_alone": 0.076, "in_the_pure_crystal": 1.3}, "1.5 THz": {"by_the_defects": 0.82, "by_their_bonds_alone": 0.43, "in_the_pure_crystal": 2.2}, "2 THz": {"by_the_defects": 3.9, "by_their_bonds_alone": 1.7, "in_the_pure_crystal": 3.9}, "3 THz": {"by_the_defects": 140, "by_their_bonds_alone": 20, "in_the_pure_crystal": 12}, "4 THz": {"by_the_defects": 110, "by_their_bonds_alone": 110, "in_the_pure_crystal": 30}, "6 THz": {"by_the_defects": 100, "by_their_bonds_alone": 100, "in_the_pure_crystal": 27}}}, "lowest_resonance": {"frequency_THz": 2.9}, "the_guest's_neighbours": [{"to": "1 N", "distance_Å": 1.98, "stretching_constant_eV_per_Å2": 8.0}, {"to": "2 N", "distance_Å": 2.15, "stretching_constant_eV_per_Å2": 2.9}, {"to": "1 Ga", "distance_Å": 2.2, "stretching_constant_eV_per_Å2": 13.0}, {"to": "2 Ga", "distance_Å": 2.37, "stretching_constant_eV_per_Å2": 7.4}, {"to": "2 Ga", "distance_Å": 2.58, "stretching_constant_eV_per_Å2": 3.4}], "principal_stiffnesses_against_moving_that_atom_alone_eV_per_Å2": {"Zn": [10.4, 11.3, 21.2]}}, "HSE06": {"mean_conductivity_at_300_K_W_per_m_K": {"pure": 234, "1e17 per cm³": 234, "1e18 per cm³": 228, "1e19 per cm³": 190, "1e20 per cm³": 98.9, "1e21 per cm³": 37.3}, "defects_per_cm3_that_lower_it_by": {"a tenth": 4.4e+18, "half": 6.3e+19}, "with_1e20_defects_per_cm3": {"fall_at_300_K_percent": 58, "added_thermal_resistivity_at_300_K_m_K_per_kW": 5.8, "conductivity_at_300_K_with_part_of_the_scattering_W_per_m_K": {"the change of the bonds alone, as if the guest had no mass": 113}, "other_conductivities_W_per_m_K": {"across c, at 300 K": {"pure": 235, "with_defects": 102}, "along c, at 300 K": {"pure": 234, "with_defects": 93.7}, "at 200 K": {"pure": 390, "with_defects": 141}, "at 400 K": {"pure": 167, "with_defects": 78.4}, "at 600 K": {"pure": 104, "with_defects": 57.1}, "with boundaries that limit free paths to 20 nm, at 300 K": {"pure": 21.5, "with_defects": 14.4}, "with boundaries that limit free paths to 100 nm, at 300 K": {"pure": 60.9, "with_defects": 28.6}, "with boundaries that limit free paths to 1000 nm, at 300 K": {"pure": 144, "with_defects": 52.2}}, "below_which_half_of_the_heat_is_carried_by_relaxation_times_at_300_K": {"frequency_THz": {"pure": 3.4}, "free_path_nm": {"pure": 370}}, "mean_scattering_rates_of_phonons_at_300_K_per_ns": {"1 THz": {"by_the_defects": 0.12, "by_their_bonds_alone": 0.073, "in_the_pure_crystal": 1.2}, "1.5 THz": {"by_the_defects": 0.79, "by_their_bonds_alone": 0.42, "in_the_pure_crystal": 2.1}, "2 THz": {"by_the_defects": 3.7, "by_their_bonds_alone": 1.6, "in_the_pure_crystal": 3.9}, "3 THz": {"by_the_defects": 130, "by_their_bonds_alone": 19, "in_the_pure_crystal": 12}, "4 THz": {"by_the_defects": 120, "by_their_bonds_alone": 120, "in_the_pure_crystal": 30}, "6 THz": {"by_the_defects": 100, "by_their_bonds_alone": 110, "in_the_pure_crystal": 29}}}, "lowest_resonance": {"frequency_THz": 3.0}, "the_guest's_neighbours": [{"to": "1 N", "distance_Å": 1.99, "stretching_constant_eV_per_Å2": 7.8}, {"to": "2 N", "distance_Å": 2.15, "stretching_constant_eV_per_Å2": 2.9}, {"to": "1 Ga", "distance_Å": 2.2, "stretching_constant_eV_per_Å2": 13.3}, {"to": "2 Ga", "distance_Å": 2.36, "stretching_constant_eV_per_Å2": 7.9}, {"to": "2 Ga", "distance_Å": 2.58, "stretching_constant_eV_per_Å2": 3.8}], "principal_stiffnesses_against_moving_that_atom_alone_eV_per_Å2": {"Zn": [11.2, 11.7, 21.5]}}, "PBEsol": {"mean_conductivity_at_300_K_W_per_m_K": {"pure": 221, "1e17 per cm³": 220, "1e18 per cm³": 215, "1e19 per cm³": 179, "1e20 per cm³": 92.3, "1e21 per cm³": 34.3}, "defects_per_cm3_that_lower_it_by": {"a tenth": 4.3e+18, "half": 6.2e+19}, "with_1e20_defects_per_cm3": {"fall_at_300_K_percent": 58, "added_thermal_resistivity_at_300_K_m_K_per_kW": 6.3, "conductivity_at_300_K_with_part_of_the_scattering_W_per_m_K": {"the change of the bonds alone, as if the guest had no mass": 106}, "other_conductivities_W_per_m_K": {"across c, at 300 K": {"pure": 220, "with_defects": 94.4}, "along c, at 300 K": {"pure": 223, "with_defects": 88.1}, "at 200 K": {"pure": 367, "with_defects": 131}, "at 400 K": {"pure": 157, "with_defects": 73.4}, "at 600 K": {"pure": 97.0, "with_defects": 53.5}, "with boundaries that limit free paths to 20 nm, at 300 K": {"pure": 20.6, "with_defects": 14.0}, "with boundaries that limit free paths to 100 nm, at 300 K": {"pure": 58.6, "with_defects": 27.8}, "with boundaries that limit free paths to 1000 nm, at 300 K": {"pure": 138, "with_defects": 50.3}}, "below_which_half_of_the_heat_is_carried_by_relaxation_times_at_300_K": {"frequency_THz": {"pure": 3.4}, "free_path_nm": {"pure": 350}}, "mean_scattering_rates_of_phonons_at_300_K_per_ns": {"1 THz": {"by_the_defects": 0.14, "by_their_bonds_alone": 0.085, "in_the_pure_crystal": 1.3}, "1.5 THz": {"by_the_defects": 0.94, "by_their_bonds_alone": 0.49, "in_the_pure_crystal": 2.4}, "2 THz": {"by_the_defects": 4.8, "by_their_bonds_alone": 2.0, "in_the_pure_crystal": 4.1}, "3 THz": {"by_the_defects": 130, "by_their_bonds_alone": 31, "in_the_pure_crystal": 13}, "4 THz": {"by_the_defects": 110, "by_their_bonds_alone": 110, "in_the_pure_crystal": 33}, "6 THz": {"by_the_defects": 99, "by_their_bonds_alone": 99, "in_the_pure_crystal": 29}}}, "lowest_resonance": {"frequency_THz": 2.8}, "the_guest's_neighbours": [{"to": "1 N", "distance_Å": 1.99, "stretching_constant_eV_per_Å2": 7.4}, {"to": "2 N", "distance_Å": 2.16, "stretching_constant_eV_per_Å2": 2.6}, {"to": "1 Ga", "distance_Å": 2.2, "stretching_constant_eV_per_Å2": 12.3}, {"to": "2 Ga", "distance_Å": 2.37, "stretching_constant_eV_per_Å2": 7.4}, {"to": "2 Ga", "distance_Å": 2.56, "stretching_constant_eV_per_Å2": 3.6}], "principal_stiffnesses_against_moving_that_atom_alone_eV_per_Å2": {"Zn": [10.3, 11.1, 20.0]}}}, "agreement": "At 300 K, 1e20 of these defects per cm³ lower the mean conductivity by 59% in r²SCAN, 58% in HSE06 and 58% in PBEsol. So the methods agree closely on the added resistivity, whose largest value is 1.08 times the smallest. The lowest resonance is at 2.9 THz in r²SCAN, 3.0 THz in HSE06 and 2.8 THz in PBEsol.", "structure": {"host": {"cell_in_Å": {"r²SCAN": {"a": 3.189, "c": 5.193}, "HSE06": {"a": 3.184, "c": 5.18}, "PBEsol": {"a": 3.181, "c": 5.182}}, "sites_in_r²SCAN": [["Ga", "2b", 0.3333, 0.6667, 0.0], ["N", "2b", 0.3333, 0.6667, 0.3768]], "starting_structure": "a calculated one from the Materials Project"}, "the_guest's_place_in_r²SCAN_as_fractions_of_the_cell": [0.082, 0.164, 0.269], "nearby_atoms_in_r²SCAN_in_Å_from_the_guest_with_x_along_a_and_y_in_the_plane_of_a_and_b": [["Zn", 0.0, 0.0, 0.0], ["N", 0.0, 1.36, 1.45], ["N", 1.59, -1.34, 0.58], ["N", -1.59, -1.34, 0.57], ["Ga", 0.0, 1.33, -1.75], ["Ga", 1.79, 0.51, 1.46], ["Ga", -1.79, 0.51, 1.46], ["Ga", 1.61, -1.35, -1.49], ["Ga", -1.61, -1.35, -1.49], ["Ga", 0.0, -2.35, 1.26], ["N", 1.73, 0.45, -2.26], ["N", -1.73, 0.45, -2.26], ["N", 0.0, -2.3, -2.08]]}, "notes": {"on all the methods": ["These values are for this defect alone, spread at random, with no clusters or precipitates. The higher concentrations may be far more than the crystal can dissolve.", "Spin–orbit coupling is left out.", "In r²SCAN, the added resistivity at 1e20 per cm³ changes by 1.8% without the finest mesh of wavevectors, by relaxation times, and by 0.6% if the second neighbours' own force constants come from the strain alone.", "The pure crystal's own force constants and scattering rates were calculated once beforehand, in 599 core-hours, which the runs below leave out."]}, "run_times": ["r²SCAN relaxation in VASP, 4 runs (73 to 193 atoms): 851 to 8,835 s each on 32 vCPUs (AMD EPYC, Intel Xeon).", "r²SCAN relaxation in VASP (73 atoms): 802 s on 16 vCPUs (AMD EPYC).", "r²SCAN force constants in VASP, 3 runs (73 atoms): 2,108 to 2,922 s each on 16 vCPUs (AMD EPYC, Intel Xeon).", "the change in the force constants, and the supercell's stability, 4 runs: 1 to 2 s each on 4 vCPUs (AMD EPYC, Intel Xeon).", "r²SCAN force constants in VASP, 10 runs (193 atoms): 2,248 to 6,173 s each on 32 vCPUs (AMD EPYC, Intel Xeon).", "the T-matrix, and the Boltzmann equation in phono3py, 3 runs: 282 to 334 s each on 16 vCPUs (AMD EPYC).", "the scattering's phase shifts, for any resonances, 3 runs: 64 to 85 s each on 16 vCPUs (AMD EPYC).", "HSE06 relaxation in VASP (73 atoms): 1,668 s on 32 vCPUs (AMD EPYC).", "HSE06 force constants in VASP, 10 runs (73 atoms): 1,275 to 2,558 s each on 32 vCPUs (AMD EPYC, Intel Xeon).", "PBEsol relaxation in VASP (73 atoms): 290 s on 16 vCPUs (AMD EPYC).", "PBEsol force constants in VASP (73 atoms): 3,335 s on 16 vCPUs (AMD EPYC)."]}